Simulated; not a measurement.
{"formula": "Rb5TcO4F2", "space_group": "Amm2", "property": "effective masses", "method": {"name": "r²SCAN without spin–orbit coupling or phonons, as the bare bands' conductivity masses, averaged over each edge's carriers at 300 K", "program": "The DFT code and BoltzTraP2 26.3.1", "known_error": "We have no test on magnets or on bands as narrow as its holes', whose masses depend strongly on the functional, and whose real carriers often hop as small polarons."}, "notes": ["A carrier's mass is the harmonic mean over directions.", "The distance to the next band is the least at one k-point, among the states within 0.1 eV of the edge.", "The masses are averaged over magnetic domains.", "The moments are held in their order, which a real crystal may have lost at 300 K. Another order, even of nearly the same energy, can halve or double a heavy mass.", "Values are capped at 50 mₑ. A heavier mass is only rough, and the interpolation's noise can make it far too light.", "The remaining notes are on the crystal's structure and ground state.", "r²SCAN can choose the wrong magnetic order, or give one to a crystal that really has none."], "caution": "Some of these results are doubtful; see the notes after them.", "structure": {"cell": {"a": 8.082, "b": 10.035, "c": 6.61}, "sites": [["Rb", "2a", 0, 0, 0], ["Rb", "8f", 0.2621, 0.1856, 0.4858], ["Tc", "2b", 0.5, 0, -0.0106], ["O", "4c", 0.316, 0, 0.151], ["O", "4e", 0.5, 0.1434, 0.8161], ["F", "4d", 0, 0.22, 0.7461]], "relaxed_in": "r²SCAN", "starting_structure": "a calculated one from the Alexandria database"}, "values": {"electron_mass_mₑ": 0.72, "electron_masses_by_direction_mₑ": {"along b": 0.63, "along a": 0.77, "along c": 0.8}, "electron_density_of_states_mass_mₑ": 0.71, "effective_density_of_conduction_states_at_300_K_per_cm3": 1.5e+19, "distance_to_the_next_conduction_band_of_its_spin_eV": 0.45, "hole_mass_mₑ": 29, "hole_masses_by_direction_mₑ": {"along a": 14, "along b": 43, "along c": "over 50"}, "hole_density_of_states_mass_mₑ": 12, "effective_density_of_valence_states_at_300_K_per_cm3": 1e+21, "distance_to_the_next_valence_band_of_its_spin_eV": 0.09}, "ground_state": {"method": "r²SCAN", "program": "dft", "energy_above_hull_meV_per_atom": 20, "magnetic_order": "antiferromagnetic"}, "notes_on_the_results": {"notes": ["Holes: 14.2 mₑ along a, 43.0 along b and 93 along c, with a harmonic mean of 28.7. Their density-of-states mass, with all bands and valleys, is 12.0 mₑ. At the edge's own wavevector, the next band of its spin lies 0.13 eV lower. Among the states within 0.1 eV of the edge, that vertical distance falls to about 0.09 eV.", "The gap of these bands, 1.20 eV, is well under HSE06's, 2.36, so their edges may be other states than the real ones, or have other shapes.", "The magnetic cell is twice as large as the crystal's primitive cell. That folds the bands, so the next band can be the same one, brought from another wavevector.", "The remaining notes are on the crystal's structure and ground state.", "Without a U, the gap in r²SCAN of a compound with moments on an open d shell can be several times too narrow."]}, "run_times": {"this_property": ["r²SCAN single point with band energies, 5 runs (24 atoms, 90 k-points, spin-polarised): from 54 s (bands at 113 k-points) to 4.8 min (bands at 320 k-points) on 16 vCPUs, summing to 12 min.", "BoltzTraP2, band interpolation and Boltzmann transport (24 atoms, 8 bands, 301 irreducible k-points): 3 s on 4 vCPUs (AMD EPYC).", "Together these used 3.3 vCPU-hours."]}}